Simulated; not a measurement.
{"defect": "Si in place of C (an antisite)", "place": "0.7 Å into the 4H-SiC from interface 1, 4H-SiC(1-100) under SiO₂", "stack": "SiO₂ on 4H-SiC(1-100)", "series": ["Si on the C site of 4H-SiC in a stack of SiO₂ on 4H-SiC(1-100), by its depth at interface 1, 4H-SiC(1-100) under SiO₂"], "model": "The clean cell has 265 atoms and is 12.3 × 10.1 Å in the plane. It repeats 13 Å of 4H-SiC and 12 Å of amorphous SiO₂, with no vacuum. In the plane the 4H-SiC has r²SCAN's lattice constant (a = 3.078 Å). The film is one small, fully bonded network of about 2.2 g/cm³, which stands in for the glass. Interface 1 has seven Si–O, four C–Si and three C–O bonds to the film. Interface 2 has seven Si–O, five C–Si and two C–O bonds to the film. The cell is one of 48 networks that were annealed by switching bonds under a model of springs, with four H atoms on chosen sorts of site. The learned potential PET-MAD relaxed the lowest, and r²SCAN chose among eight for a low energy, a clean gap, a small field in the channel and a usual density. The cell was aged until 47 anneals and pushes with PET-MAD proposed nothing that r²SCAN put 0.01 eV lower. r²SCAN then relaxed its atoms and its period. A real interface has many local structures, and this is only one.", "method": "Plane-wave PAW DFT in our DFT code, with waves that fade out about a cutoff of 510 eV and end at 561, the one k-point (¼, ¼, ¼) and 0.01 eV of Gaussian smearing. The meta-GGA r²SCAN and the screened hybrid HSE06 each relaxed all the atoms, at a fixed lattice. The learned potential PET-MAD, which knows no charge, relaxed 54 starts near this site and proposed 13 forms. Rough neutral single points, and then the relaxed states' orbitals, suggested which charges could be stable with the Fermi level between about -1.6 and 4.7 eV on HSE06's scale below. No charge past ±4 was tried, nor past ±2 in a cell that differs from the clean one only by an O atom or an added H. r²SCAN relaxed the likeliest forms, and some that were built by rule, with the charge +4, +3, +2, +1 or 0. In each charge that it held, it also relaxed any new form among the lowest two that another learned potential found from those forms and 32 or more distortions. That search had two rounds, whose starts and forms are counted together, repeats included. The second had more and other distortions, and handed up to twice as many forms to r²SCAN. HSE06 relaxed the lowest of them and further starts, with the charge +4, +3, +2, +1 or 0. Each charge's lowest state was then solved again, in every functional, with a free spin and a search for lower electronic states. A charge counts only if it stays at the defect. Its periodic images are removed by this study's own solution of Komsa and Pasquarello's model, with a Gaussian charge and a fitted dipole between layers of calculated permittivity, lined up at the far atoms. As a check, HSE06 relaxed each state again in a cell of twice the area, without that search. A layer's band edges are calculated apart, in the same functional on a k-mesh, and lined up by the potential at its inner atoms. They are the bulk material's, and lack a thin layer's confinement, though a monolayer's are those of the lone sheet. A crystal's have r²SCAN's shift from spin–orbit coupling, which nothing else has, and a glass's lie in the tails of its bands. No energy has vibrations or temperature.", "known_errors": "Against 10 measured levels of dangling bonds at Si and SiC under SiO₂, HSE06 was 0.58 eV off on average (28% of the gap). That failed our check, as it did no better between like cases than predicting no change. On Si its +1/0 levels were on average 0.31 eV too low (28%), and its 0/−1 levels 0.13 eV too high (12%). On SiC those of a C adatom over a second-layer C, which may not be the measured centre, were 2.01 eV too high (62%). On the hollow site, which was tried afterwards, its +1/0 level was 0.43 eV too low (13%), and its 0/−1 level 0.92 eV too high (28%). Against 46 measured levels of main-group defects in bulk crystals, placed in the middle of such stacks' channels, HSE06 gave a value for 43, and was 0.13 eV off on average (7% of the gap). That missed our marks, but beat predicting no change between like cases. Against 24 measured levels of transition metals placed likewise, HSE06 was 0.18 eV off on average (13% of the gap). That passed our check. Against 9 measured levels in insulators, which are less surely assigned, HSE06 gave a value for 7, and was 0.54 eV off on average (8% of the insulator's calculated gap), mostly too low. That missed our marks, but beat predicting no change between like cases. Against 36 measured valence offsets at insulators, HSE06 was 0.73 eV off on average (36% of their size), mostly too low. That missed our marks, but beat predicting no change between like cases. HSE06's isotropic hyperfine couplings were a median of 22% from 9 measured ones. That missed our marks, but beat predicting no change between like cases. A 4×4 k-mesh moved r²SCAN's formation energies of seven defects by up to 0.03 eV (about 1%) in a stack on Si that is 12 Å wide, and a Si vacancy's by 0.18 eV (about 5%) in one of 11 Å. The search for forms had one round unless the method says two, and it can miss a lower one, above all in a glass. After one round, a harder search put some charge over 0.1 eV lower in r²SCAN in 18 of 70 random defects, by 0.55 eV on average (19% of those formation energies) and up to 1.3. After two, a third round did so in 8 of 50 others, by 0.47 eV on average (23% of those formation energies) and up to 1.0. A state with fewer than two unpaired electrons had our DFT code's light search for lower electronic states, and its standard one lowered none of 180 such states. In 139 defects, VASP's r²SCAN levels on the same structures differed by 0.02 eV on average (0.8% of the first layer's HSE06 gap).", "notes": ["In HSE06 these atoms have left their sites in the clean stack, by up to 2.1 Å: in charge +4 and +3, O242; in charge +2, +1 and 0, Si169 and O242. The energies and levels of such a charge include that rearrangement.", "At a level outside the gap of 4H-SiC, one of the two charges would in time give its carrier to those bands. It stays at the defect here, since this thin cell's gap is wider or its own atoms hold it."], "conventions": "Edges, levels and orbitals count from each functional's own valence edge of 4H-SiC, where that layer comes nearest to the defect. A formation energy has the Fermi level there, and exchanges atoms with Si and graphite. A solid element has its r²SCAN structure, a dense k-mesh, and no spin unless it's Cr, Mn, Fe, Co or Ni. Atoms keep their numbers in the clean stack. The near atoms' places count from the defect's centre, with z across the layers. Each is at its periodic image nearest that, so a bond may cross the cell's edge. An IAO charge is an atom's charge in our DFT code's intrinsic atomic orbitals. A distortion includes any shift of whole layers against each other, which so small a cell can exaggerate.", "the_site_in_the_clean_stack_in_HSE06": {"atoms": [{"atom": "C143", "bonds_angstrom": ["Si 1.860", "Si 1.872", "Si 1.893", "Si 1.894"], "bond_angles_degrees": [103.9, 104.8, 107.7, 108.4, 114.6, 117.7], "iao_charge": -1.12}]}, "band_edges_eV": {"HSE06": {"4H-SiC": {"valence": 0.0, "conduction": 3.13}, "amorphous SiO₂": {"valence": -2.15, "conduction": 5.32}}, "HISS": {"4H-SiC": {"valence": 0.0, "conduction": 3.67}, "amorphous SiO₂": {"valence": -2.48, "conduction": 6.06}}, "TASK": {"4H-SiC": {"valence": 0.0, "conduction": 2.96}, "amorphous SiO₂": {"valence": -1.96, "conduction": 6.54}}, "r²SCAN": {"4H-SiC": {"valence": 0.0, "conduction": 2.6}, "amorphous SiO₂": {"valence": -1.73, "conduction": 4.64}}, "G₀W₀ from HSE06, in the bulk crystal, on HSE06's scale, with no like correction to the defect's levels": {"known_error": "G₀W₀'s edges aren't shown to be better than the hybrids'. It has no vertex terms or vibrations, its gap of Si is 1.41 eV, or 26% over the 1.12 measured at room temperature, and a start from r²SCAN made seven crystals' gaps 6 to 15% narrower.", "4H-SiC": {"valence": -0.68, "conduction": 3.01}}}, "lowest held charges as the Fermi level rises through the gap of 4H-SiC": {"HSE06": ["+2", "+1", "0"], "HISS": ["+2", "0"], "TASK": ["+2", "0"], "r²SCAN": ["+2", "+1", "0"]}, "charge_transition_levels": [{"charges": "+4/+3", "eV": {"HSE06": -0.38, "HISS": -0.17, "TASK": -0.71}, "against 4H-SiC": {"under the valence edge": ["HSE06", "HISS", "TASK"]}, "in_HSE06": {"both_charges_can_be_the_lowest": true, "mass_weighted_distortion_angstrom_root_u": 2.3, "from the edges of 4H-SiC, eV": {"over_valence": -0.38, "under_conduction": 3.51}, "from the edges of amorphous SiO₂, eV": {"over_valence": 1.77, "under_conduction": 5.7}, "at the fixed atoms of charge +4": {"vertical_level_eV": 0.41, "relaxation_energy_eV": 0.79}, "eV in a cell of twice the area": -0.35}}, {"charges": "+3/+2", "eV": {"HSE06": -0.27, "HISS": -0.08, "TASK": -0.61}, "against 4H-SiC": {"under the valence edge": ["HSE06", "HISS", "TASK"]}, "in_HSE06": {"both_charges_can_be_the_lowest": true, "note": "The two charges differ in their bonds, so the distortion and any relaxation energy include that rebonding, which may have a barrier.", "from the edges of 4H-SiC, eV": {"over_valence": -0.27, "under_conduction": 3.4}, "from the edges of amorphous SiO₂, eV": {"over_valence": 1.88, "under_conduction": 5.59}, "at the fixed atoms of charge +3": {"vertical_level_eV": 0.66, "relaxation_energy_eV": 0.92}, "eV in a cell of twice the area": -0.3}}, {"charges": "+2/+1", "eV": {"HSE06": 0.65, "HISS": 0.93, "TASK": 0.31, "r²SCAN": 0.19}, "against 4H-SiC": {"in the gap": ["HSE06", "HISS", "TASK", "r²SCAN"]}, "in_HSE06": {"both_charges_can_be_the_lowest": true, "mass_weighted_distortion_angstrom_root_u": 2.1, "note": "The two charges differ in their bonds, so the distortion and any relaxation energy include that rebonding, which may have a barrier.", "from the edges of 4H-SiC, eV": {"over_valence": 0.65, "under_conduction": 2.49}, "from the edges of amorphous SiO₂, eV": {"over_valence": 2.8, "under_conduction": 4.68}, "at the fixed atoms of charge +2": {"vertical_level_eV": 1.65, "relaxation_energy_eV": 1.01}, "at the fixed atoms of charge +1": {"vertical_level_eV": -0.12, "relaxation_energy_eV": 0.77}, "eV in a cell of twice the area": 0.74}}, {"charges": "+1/0", "eV": {"HSE06": 0.69, "HISS": 0.91, "TASK": 0.3, "r²SCAN": 0.35}, "against 4H-SiC": {"in the gap": ["HSE06", "HISS", "TASK", "r²SCAN"]}, "in_HSE06": {"both_charges_can_be_the_lowest": true, "note": "The two charges differ in their bonds, so the distortion and any relaxation energy include that rebonding, which may have a barrier.", "from the edges of 4H-SiC, eV": {"over_valence": 0.69, "under_conduction": 2.44}, "from the edges of amorphous SiO₂, eV": {"over_valence": 2.84, "under_conduction": 4.63}, "at the fixed atoms of charge +1": {"vertical_level_eV": 1.8, "relaxation_energy_eV": 1.1}, "at the fixed atoms of charge 0": {"vertical_level_eV": 0.1, "relaxation_energy_eV": 0.59}}}], "U = E(q+1) + E(q−1) − 2E(q), in eV, by q": {"+3": {"HSE06": 0.11, "HISS": 0.09, "TASK": 0.11}, "+2": {"HSE06": 0.91, "HISS": 1.01, "TASK": 0.91}, "+1": {"HSE06": 0.05, "HISS": -0.02, "TASK": 0.0, "r²SCAN": 0.16}}, "charge_states": [{"charge": "+4", "formation_energy_eV": {"HSE06": 2.83, "HISS": 2.02}, "in_HSE06": {"net_spin_moment_mu_B": 0, "atoms": [{"atom": "Si266", "bonds_angstrom": {"O230": 1.592, "O249": 1.738, "O215": 1.765, "Si129": 2.516}, "bond_angles_degrees": [82.4, 99.3, 100.4, 102.7, 107.4, 145.8], "iao_charge": 1.19}, {"atom": "Si169", "bonds_angstrom": {"O242": 1.57, "O215": 1.767, "O249": 1.791, "Si172": 2.322}, "bond_angles_degrees": [80.8, 103.2, 107.4, 116.0, 116.4, 126.0], "iao_charge": 1.26, "iao_charge_in_the_clean_stack": 1.65}, {"atom": "O230", "bonds_angstrom": {"Si266": 1.592, "Si180": 1.644}, "bond_angles_degrees": [120.8], "iao_charge": -0.86, "iao_charge_in_the_clean_stack": -0.9}, {"atom": "Si172", "bonds_angstrom": {"O250": 1.586, "O226": 1.596, "O257": 1.61, "Si169": 2.322}, "bond_angles_degrees": [102.1, 104.6, 106.3, 109.7, 112.3, 120.7], "iao_charge": 1.52, "iao_charge_in_the_clean_stack": 1.83}, {"atom": "O242", "bonds_angstrom": {"Si169": 1.57, "Si170": 1.656}, "bond_angles_degrees": [135.9], "iao_charge": -0.87, "iao_charge_in_the_clean_stack": -0.91}], "new_bonds_angstrom": {"Si129–Si266": 2.52, "Si169–Si172": 2.32, "Si169–O242": 1.57, "O215–Si266": 1.77, "O230–Si266": 1.59, "O249–Si266": 1.74}, "broken_bonds_angstrom": {"Si169–O230": 3.11, "Si172–O242": 3.32}, "largest_move_of_a_host_atom_angstrom": {"within 5 Å": 2.25, "beyond": 1.09}, "localised_orbitals": [{"eV": 0.1, "spin": "both", "filling": 0.0, "share_on_the_near_atoms": 0.65, "largest_shares": {"Si131": 0.24, "Si266": 0.14, "Si129": 0.06, "C144": 0.06}}, {"eV": 0.84, "spin": "both", "filling": 0.0, "share_on_the_near_atoms": 0.66, "largest_shares": {"Si141": 0.27, "Si266": 0.11, "C155": 0.06, "Si129": 0.05}}, {"eV": 1.75, "spin": "both", "filling": 0.0, "share_on_the_near_atoms": 0.52, "largest_shares": {"Si129": 0.18, "Si266": 0.11, "Si131": 0.04, "C107": 0.04}}], "included_correction_for_periodic_images_eV": 1.9, "near_atoms_angstrom": {"Si266": [-0.3, 0.61, 0.76], "O230": [0.76, -0.23, 1.6], "Si129": [-1.78, 0.64, -1.27], "Si131": [1.77, 0.65, -1.38], "Si141": [-0.11, -2.43, -0.69], "O215": [0.06, 2.32, 1.0], "O249": [-1.49, 0.92, 1.98], "Si180": [0.58, -1.85, 1.81], "O200": [-1.08, -2.05, 1.66], "C156": [1.36, -2.59, 0.32], "C155": [-1.56, -2.52, 0.39], "C144": [3.06, -0.12, -0.35], "C133": [1.49, 2.47, -1.27], "Si145": [-0.08, 3.13, -0.55], "C138": [-3.22, 0.02, -0.2], "C130": [-1.67, 2.51, -1.28], "Si169": [-0.62, 2.35, 2.63], "O242": [0.55, 1.82, 3.53], "O257": [-1.59, -4.81, 1.98], "Si170": [1.32, 2.34, 4.9], "Si172": [-1.6, 4.35, 3.3], "O226": [-3.07, 3.89, 3.71], "O250": [-0.66, 5.08, 4.35]}}, "change of HSE06's formation energy in a cell of twice the area, eV": 0.0}, {"charge": "+3", "formation_energy_eV": {"HSE06": 2.45, "HISS": 1.85}, "in_HSE06": {"net_spin_moment_mu_B": 1, "atoms": [{"atom": "Si266", "bonds_angstrom": {"O230": 1.609, "O215": 1.789, "O249": 1.902, "Si129": 2.452, "Si131": 2.543}, "iao_charge": 1.05}, {"atom": "Si169", "bonds_angstrom": {"O242": 1.577, "O249": 1.732, "O215": 1.753, "Si172": 2.332}, "bond_angles_degrees": [82.8, 104.6, 110.6, 112.6, 115.1, 125.9], "iao_charge": 1.28, "iao_charge_in_the_clean_stack": 1.65}, {"atom": "O230", "bonds_angstrom": {"Si266": 1.609, "Si180": 1.627}, "bond_angles_degrees": [123.1], "iao_charge": -0.86, "iao_charge_in_the_clean_stack": -0.9}, {"atom": "Si172", "bonds_angstrom": {"O250": 1.594, "O226": 1.6, "O257": 1.61, "Si169": 2.332}, "bond_angles_degrees": [104.0, 105.5, 105.9, 110.8, 111.5, 118.6], "iao_charge": 1.5, "iao_charge_in_the_clean_stack": 1.83}, {"atom": "O242", "bonds_angstrom": {"Si169": 1.577, "Si170": 1.646}, "bond_angles_degrees": [138.8], "iao_charge": -0.88, "iao_charge_in_the_clean_stack": -0.91}], "new_bonds_angstrom": {"Si129–Si266": 2.45, "Si131–Si266": 2.54, "Si169–Si172": 2.33, "Si169–O242": 1.58, "O215–Si266": 1.79, "O230–Si266": 1.61, "O249–Si266": 1.9}, "broken_bonds_angstrom": {"Si169–O230": 3.0, "Si172–O242": 3.28}, "largest_move_of_a_host_atom_angstrom": {"within 5 Å": 2.13, "beyond": 1.1}, "hirshfeld_spins": {"Si131": 0.21, "Si266": 0.21, "Si129": 0.11, "C144": 0.06}, "hyperfine_couplings_MHz": [{"atom": "Si131", "isotope": "Si-29", "isotropic": -96.4, "principal_values": [-164.7, -63.3, -61.3]}, {"atom": "Si129", "isotope": "Si-29", "isotropic": -57.8, "principal_values": [-90.2, -42.5, -40.7]}, {"atom": "Si266", "isotope": "Si-29", "isotropic": 25.3, "principal_values": [-29.8, 51.4, 54.3]}, {"atom": "C144", "isotope": "C-13", "isotropic": 26.6, "principal_values": [18.6, 19.2, 42.1]}], "localised_orbitals": [{"eV": -0.93, "spin": "up", "filling": 1.0, "share_on_the_near_atoms": 0.51, "largest_shares": {"Si266": 0.14, "Si131": 0.12, "Si129": 0.07, "C144": 0.06}}, {"eV": 0.36, "spin": "down", "filling": 0.0, "share_on_the_near_atoms": 0.71, "largest_shares": {"Si131": 0.21, "Si266": 0.19, "Si129": 0.11, "C144": 0.06}}, {"eV": 1.06, "spin": "up", "filling": 0.0, "share_on_the_near_atoms": 0.66, "largest_shares": {"Si141": 0.28, "Si266": 0.12, "C155": 0.06, "C156": 0.05}}, {"eV": 1.14, "spin": "down", "filling": 0.0, "share_on_the_near_atoms": 0.66, "largest_shares": {"Si141": 0.29, "Si266": 0.12, "C155": 0.06, "C124": 0.05}}], "included_correction_for_periodic_images_eV": 1.11, "near_atoms_angstrom": {"Si266": [-0.15, 0.58, 0.56], "O230": [0.71, -0.26, 1.63], "Si131": [1.64, 0.63, -1.25], "Si129": [-1.8, 0.63, -1.25], "O215": [0.11, 2.31, 0.96], "Si141": [-0.12, -2.41, -0.68], "O249": [-1.46, 0.91, 1.9], "Si180": [0.55, -1.87, 1.82], "C156": [1.35, -2.58, 0.33], "O200": [-1.09, -2.14, 1.7], "C155": [-1.57, -2.53, 0.41], "C144": [3.08, -0.11, -0.35], "Si145": [-0.07, 3.14, -0.57], "C133": [1.5, 2.51, -1.3], "C138": [-3.26, 0.02, -0.21], "C130": [-1.67, 2.51, -1.28], "Si169": [-0.61, 2.27, 2.56], "O242": [0.55, 1.8, 3.51], "O257": [-1.6, -4.85, 1.95], "Si170": [1.32, 2.3, 4.87], "Si172": [-1.57, 4.28, 3.25], "O226": [-3.05, 3.86, 3.71], "O250": [-0.63, 5.02, 4.3]}}, "change of HSE06's formation energy in a cell of twice the area, eV": 0.03}, {"charge": "+2", "formation_energy_eV": {"HSE06": 2.18, "HISS": 1.77, "r²SCAN": 3.07}, "in_HSE06": {"net_spin_moment_mu_B": 0, "atoms": [{"atom": "Si266", "bonds_angstrom": {"O230": 1.621, "O215": 1.805, "Si131": 2.257, "Si129": 2.352}, "bond_angles_degrees": [97.6, 99.9, 100.0, 100.0, 109.2, 143.1], "iao_charge": 0.85}, {"atom": "Si169", "bonds_angstrom": {"O242": 1.589, "O249": 1.635, "O215": 1.757, "Si172": 2.333}, "bond_angles_degrees": [91.9, 104.5, 109.5, 114.3, 114.4, 120.2], "iao_charge": 1.32, "iao_charge_in_the_clean_stack": 1.65}, {"atom": "O230", "bonds_angstrom": {"Si180": 1.617, "Si266": 1.621}, "bond_angles_degrees": [123.6], "iao_charge": -0.86, "iao_charge_in_the_clean_stack": -0.9}, {"atom": "Si172", "bonds_angstrom": {"O250": 1.605, "O226": 1.61, "O257": 1.613, "Si169": 2.333}, "bond_angles_degrees": [104.1, 104.5, 108.4, 110.1, 113.8, 116.0], "iao_charge": 1.45, "iao_charge_in_the_clean_stack": 1.83}, {"atom": "O242", "bonds_angstrom": {"Si169": 1.589, "Si170": 1.631}, "bond_angles_degrees": [140.2], "iao_charge": -0.89, "iao_charge_in_the_clean_stack": -0.91}], "new_bonds_angstrom": {"Si129–Si266": 2.35, "Si131–Si266": 2.26, "Si169–Si172": 2.33, "Si169–O242": 1.59, "O215–Si266": 1.81, "O230–Si266": 1.62}, "broken_bonds_angstrom": {"Si169–O230": 2.89, "Si172–O242": 3.23}, "largest_move_of_a_host_atom_angstrom": {"within 5 Å": 2.05, "beyond": 1.08}, "localised_orbitals": [{"eV": 1.4, "spin": "both", "filling": 0.0, "share_on_the_near_atoms": 0.66, "largest_shares": {"Si141": 0.27, "Si266": 0.14, "C155": 0.06, "C156": 0.05}}], "included_correction_for_periodic_images_eV": 0.5, "near_atoms_angstrom": {"Si266": [0.03, 0.51, 0.3], "O230": [0.59, -0.26, 1.62], "Si131": [1.67, 0.63, -1.24], "Si129": [-1.79, 0.61, -1.17], "O215": [0.04, 2.21, 0.91], "Si141": [-0.12, -2.39, -0.68], "Si180": [0.52, -1.86, 1.82], "O249": [-1.62, 0.94, 2.16], "C156": [1.35, -2.57, 0.33], "O200": [-1.11, -2.21, 1.72], "C155": [-1.58, -2.54, 0.41], "C144": [3.14, -0.1, -0.36], "Si145": [-0.07, 3.12, -0.57], "C133": [1.52, 2.53, -1.31], "C138": [-3.28, 0.03, -0.18], "C130": [-1.68, 2.51, -1.29], "Si169": [-0.64, 2.19, 2.53], "O242": [0.58, 1.81, 3.47], "O257": [-1.61, -4.87, 1.94], "Si170": [1.32, 2.31, 4.83], "Si172": [-1.55, 4.22, 3.22], "O226": [-3.03, 3.85, 3.7], "O250": [-0.64, 5.01, 4.28]}}, "change of HSE06's formation energy in a cell of twice the area, eV": -0.01, "higher_forms_without_the_electronic_search": {"HSE06": [{"eV_higher": 0.13, "net_spin_moment_mu_B": 0, "new_bonds_angstrom": {"Si129–O230": 1.73, "Si131–Si266": 2.25, "Si141–O230": 1.8, "Si169–Si172": 2.34, "Si169–O242": 1.6, "Si180–Si266": 2.36, "O215–Si266": 1.81, "O230–Si266": 1.78}, "broken_bonds_angstrom": {"Si169–O230": 3.92, "Si172–O242": 3.29, "Si180–O230": 2.84}}], "r²SCAN": [{"eV_higher": 0.18, "net_spin_moment_mu_B": 0, "new_bonds_angstrom": {"Si129–O230": 1.73, "Si131–Si266": 2.25, "Si141–O230": 1.8, "Si169–Si172": 2.34, "Si169–O242": 1.6, "Si180–Si266": 2.37, "O215–Si266": 1.81, "O230–Si266": 1.78}, "broken_bonds_angstrom": {"Si169–O230": 3.92, "Si172–O242": 3.3, "Si180–O230": 2.85}}, {"eV_higher": 0.41, "net_spin_moment_mu_B": 0, "new_bonds_angstrom": {"Si129–Si266": 2.59, "Si131–Si266": 2.34, "Si141–Si266": 2.55, "Si169–Si172": 2.32, "Si169–O242": 1.59, "O230–Si266": 1.64, "O249–Si266": 1.86}, "broken_bonds_angstrom": {"Si169–O230": 3.0, "Si172–O242": 3.27}}, {"eV_higher": 0.44, "net_spin_moment_mu_B": 0, "new_bonds_angstrom": {"Si129–Si266": 2.23, "Si131–Si266": 2.19, "Si141–Si266": 2.23, "Si169–O242": 1.74, "O230–Si266": 1.87}}, {"eV_higher": 1.36, "net_spin_moment_mu_B": 0, "new_bonds_angstrom": {"Si129–Si266": 2.21, "Si131–Si266": 2.18, "Si141–Si266": 2.18, "Si169–Si266": 2.2}}]}}, {"charge": "+1", "formation_energy_eV": {"HSE06": 2.83, "HISS": 2.71, "r²SCAN": 3.26}, "in_HSE06": {"net_spin_moment_mu_B": 1, "atoms": [{"atom": "Si266", "bonds_angstrom": {"O230": 1.64, "O215": 2.01, "Si131": 2.226, "Si129": 2.31, "Si141": 2.577}, "iao_charge": 0.7}, {"atom": "Si141", "bonds_angstrom": {"C124": 1.776, "C156": 1.846, "C155": 1.866, "Si266": 2.577}, "bond_angles_degrees": [91.5, 95.5, 104.4, 115.5, 118.5, 126.4], "iao_charge": 0.84, "iao_charge_in_the_clean_stack": 1.06}, {"atom": "Si169", "bonds_angstrom": {"O242": 1.597, "O249": 1.634, "O215": 1.703, "Si172": 2.338}, "bond_angles_degrees": [95.2, 107.1, 107.8, 114.1, 114.2, 117.7], "iao_charge": 1.34, "iao_charge_in_the_clean_stack": 1.65}, {"atom": "O230", "bonds_angstrom": {"Si180": 1.628, "Si266": 1.64}, "bond_angles_degrees": [115.1], "iao_charge": -0.86, "iao_charge_in_the_clean_stack": -0.9}, {"atom": "Si172", "bonds_angstrom": {"O257": 1.607, "O250": 1.615, "O226": 1.617, "Si169": 2.338}, "bond_angles_degrees": [104.3, 105.7, 109.1, 109.3, 114.0, 114.4], "iao_charge": 1.42, "iao_charge_in_the_clean_stack": 1.83}, {"atom": "O242", "bonds_angstrom": {"Si169": 1.597, "Si170": 1.62}, "bond_angles_degrees": [141.7], "iao_charge": -0.9, "iao_charge_in_the_clean_stack": -0.91}], "new_bonds_angstrom": {"Si129–Si266": 2.31, "Si131–Si266": 2.23, "Si141–Si266": 2.58, "Si169–Si172": 2.34, "Si169–O242": 1.6, "O215–Si266": 2.01, "O230–Si266": 1.64}, "broken_bonds_angstrom": {"Si169–O230": 2.84, "Si172–O242": 3.21}, "largest_move_of_a_host_atom_angstrom": {"within 5 Å": 1.99, "beyond": 1.09}, "hirshfeld_spins": {"Si141": 0.25, "Si266": 0.2, "C155": 0.06, "Si129": 0.06}, "hyperfine_couplings_MHz": [{"atom": "Si141", "isotope": "Si-29", "isotropic": -145.6, "principal_values": [-231.9, -103.3, -101.4]}, {"atom": "Si266", "isotope": "Si-29", "isotropic": -54.2, "principal_values": [-99.6, -31.6, -31.3]}, {"atom": "C156", "isotope": "C-13", "isotropic": 25.7, "principal_values": [19.4, 19.7, 37.9]}, {"atom": "Si129", "isotope": "Si-29", "isotropic": -23.7, "principal_values": [-34.9, -19.0, -17.1]}], "localised_orbitals": [{"eV": -0.17, "spin": "down", "filling": 1.0, "share_on_the_near_atoms": 0.62, "largest_shares": {"Si266": 0.16, "Si131": 0.1, "C144": 0.08, "Si129": 0.07}}, {"eV": 0.08, "spin": "up", "filling": 1.0, "share_on_the_near_atoms": 0.74, "largest_shares": {"Si141": 0.2, "Si266": 0.17, "C155": 0.07, "C156": 0.06}}, {"eV": 1.54, "spin": "down", "filling": 0.0, "share_on_the_near_atoms": 0.78, "largest_shares": {"Si141": 0.24, "Si266": 0.19, "C155": 0.06, "Si129": 0.06}}], "included_correction_for_periodic_images_eV": 0.12, "near_atoms_angstrom": {"Si266": [0.02, 0.32, 0.2], "O230": [0.61, -0.25, 1.62], "Si131": [1.67, 0.64, -1.26], "Si141": [-0.13, -2.1, -0.67], "Si129": [-1.8, 0.64, -1.19], "O215": [0.04, 2.2, 0.9], "Si180": [0.52, -1.87, 1.8], "O249": [-1.64, 0.92, 2.18], "C156": [1.35, -2.6, 0.33], "O200": [-1.11, -2.2, 1.71], "C155": [-1.59, -2.58, 0.4], "Si145": [-0.08, 3.09, -0.54], "C144": [3.13, -0.11, -0.37], "C133": [1.52, 2.53, -1.32], "C138": [-3.27, 0.03, -0.18], "C130": [-1.69, 2.52, -1.3], "Si169": [-0.61, 2.16, 2.48], "C124": [-0.11, -2.61, -2.37], "O242": [0.58, 1.79, 3.47], "Si172": [-1.53, 4.19, 3.19], "Si170": [1.32, 2.3, 4.82], "O257": [-1.63, -4.89, 1.94], "O226": [-3.02, 3.83, 3.7], "O250": [-0.64, 4.98, 4.27]}}, "change of HSE06's formation energy in a cell of twice the area, eV": 0.09, "higher_forms_without_the_electronic_search": {"r²SCAN": [{"eV_higher": 0.96, "net_spin_moment_mu_B": 1, "new_bonds_angstrom": {"Si129–Si266": 2.22, "Si131–Si266": 2.18, "Si141–Si266": 2.21, "Si169–O242": 2.02, "O230–Si266": 1.75}}, {"eV_higher": 1.03, "net_spin_moment_mu_B": 1, "new_bonds_angstrom": {"Si129–Si266": 2.21, "Si131–Si266": 2.18, "Si141–Si266": 2.18, "Si169–Si266": 2.22}}, {"eV_higher": 1.07, "net_spin_moment_mu_B": 1, "new_bonds_angstrom": {"Si129–Si266": 2.17, "Si131–Si266": 2.19, "Si141–Si266": 2.2, "Si169–O242": 1.81}}]}}, {"charge": "0", "formation_energy_eV": {"HSE06": 3.52, "HISS": 3.62, "r²SCAN": 3.6}, "in_HSE06": {"net_spin_moment_mu_B": 0, "atoms": [{"atom": "Si266", "bonds_angstrom": {"O230": 1.672, "Si131": 2.19, "Si141": 2.245, "Si129": 2.25}, "bond_angles_degrees": [94.8, 99.0, 99.0, 101.9, 107.4, 145.0], "iao_charge": 0.42}, {"atom": "Si169", "bonds_angstrom": {"O242": 1.608, "O215": 1.627, "O249": 1.634, "Si172": 2.318}, "bond_angles_degrees": [103.6, 105.5, 109.2, 109.3, 112.3, 116.3], "iao_charge": 1.37, "iao_charge_in_the_clean_stack": 1.65}, {"atom": "O230", "bonds_angstrom": {"Si180": 1.633, "Si266": 1.672}, "bond_angles_degrees": [104.6], "iao_charge": -0.86, "iao_charge_in_the_clean_stack": -0.9}, {"atom": "Si172", "bonds_angstrom": {"O257": 1.611, "O226": 1.623, "O250": 1.627, "Si169": 2.318}, "bond_angles_degrees": [103.9, 106.1, 108.3, 108.9, 112.8, 116.3], "iao_charge": 1.38, "iao_charge_in_the_clean_stack": 1.83}, {"atom": "O242", "bonds_angstrom": {"Si170": 1.608, "Si169": 1.608}, "bond_angles_degrees": [138.8], "iao_charge": -0.9, "iao_charge_in_the_clean_stack": -0.91}], "new_bonds_angstrom": {"Si129–Si266": 2.25, "Si131–Si266": 2.19, "Si141–Si266": 2.25, "Si169–Si172": 2.32, "Si169–O242": 1.61, "O230–Si266": 1.67}, "broken_bonds_angstrom": {"Si169–O230": 2.86, "Si172–O242": 3.23}, "largest_move_of_a_host_atom_angstrom": {"within 5 Å": 2.0, "beyond": 1.1}, "localised_orbitals": [{"eV": 0.32, "spin": "both", "filling": 1.0, "share_on_the_near_atoms": 0.68, "largest_shares": {"Si266": 0.18, "Si131": 0.09, "Si129": 0.07, "C144": 0.06}}, {"eV": 0.4, "spin": "both", "filling": 1.0, "share_on_the_near_atoms": 0.71, "largest_shares": {"Si266": 0.2, "Si141": 0.12, "C155": 0.07, "C156": 0.05}}], "included_correction_for_periodic_images_eV": 0.0, "near_atoms_angstrom": {"Si266": [0.0, 0.0, 0.0], "O230": [0.61, -0.24, 1.54], "Si131": [1.66, 0.65, -1.27], "Si141": [-0.13, -2.14, -0.66], "Si129": [-1.79, 0.67, -1.19], "Si180": [0.52, -1.85, 1.77], "O215": [0.08, 2.55, 1.03], "O249": [-1.61, 0.96, 2.13], "O200": [-1.1, -2.21, 1.69], "C156": [1.36, -2.67, 0.34], "C155": [-1.6, -2.65, 0.4], "Si145": [-0.08, 3.1, -0.5], "C144": [3.12, -0.12, -0.37], "C133": [1.52, 2.53, -1.31], "C138": [-3.26, 0.03, -0.19], "C130": [-1.7, 2.54, -1.29], "Si169": [-0.58, 2.18, 2.47], "O242": [0.58, 1.74, 3.49], "Si172": [-1.54, 4.15, 3.23], "Si170": [1.31, 2.29, 4.81], "O257": [-1.64, -4.95, 1.95], "O226": [-3.05, 3.84, 3.74], "O250": [-0.67, 5.01, 4.3]}}, "higher_forms_without_the_electronic_search": {"r²SCAN": [{"eV_higher": 0.75, "net_spin_moment_mu_B": 0, "new_bonds_angstrom": {"Si129–Si266": 2.15, "Si131–Si266": 2.17, "Si141–Si266": 2.17, "Si169–Si266": 2.18}}, {"eV_higher": 1.06, "net_spin_moment_mu_B": 0, "new_bonds_angstrom": {"Si129–Si266": 2.25, "Si131–Si266": 2.19, "Si141–Si266": 2.24, "Si169–Si170": 2.42, "Si169–O242": 1.62, "O230–Si266": 1.7}, "broken_bonds_angstrom": {"Si169–O230": 2.57, "Si170–O242": 2.65}}]}}], "to_add_to_HSE06's_formation_energies_eV": {"with Si from 4H-SiC that is in equilibrium with the element C": 0.55, "with C from 4H-SiC that is in equilibrium with the element Si": -0.55}, "charges_tried_and_not_held": {"r²SCAN": {"+4": "a hole lay in the stack's own filled states, wholly or in part", "+3": "a hole lay in the stack's own filled states, wholly or in part"}}, "agreement_of_the_functionals": {"formation_energies_of_one_sign": "5 of 5"}, "run_times": ["r²SCAN relaxation in our DFT code, 31 runs (265 atoms): 40 to 1,066 s each on 16 vCPUs (AMD EPYC, AMD EPYC 9755, Intel Xeon).", "search of the defect's forms with the learned potential PET-MAD, 2 runs (265 atoms): 331 to 365 s each on 16 vCPUs (Intel Xeon).", "r²SCAN single point with a search for lower states in our DFT code, 4 runs (265 atoms): 95 to 555 s each on 16 vCPUs (AMD EPYC, AMD EPYC 9755, Intel Xeon).", "r²SCAN rough single points on the proposed forms in our DFT code, 3 runs (265 atoms): 35 to 119 s each on 16 vCPUs (AMD EPYC, Intel Xeon).", "relaxations with a learned potential, and not DFT, 6 runs (265 atoms): 5 to 13 s each on one shared H100.", "HSE06 relaxation in our DFT code, 8 runs (265 atoms): 244 to 5,017 s each on 16 vCPUs (AMD EPYC, Intel Xeon).", "HSE06 single point with a search for lower states in our DFT code (265 atoms): 29 s on one H200.", "HSE06 single point with a search for lower states in our DFT code, 5 runs (265 atoms): 784 to 1,587 s each on 32 vCPUs (Intel Xeon).", "HISS single point with a search for lower states in our DFT code, 6 runs (265 atoms): 44 to 60 s each on one H100.", "TASK single point with a search for lower states in our DFT code, 3 runs (265 atoms): 78 to 241 s each on 16 vCPUs (AMD EPYC, Intel Xeon).", "TASK single point with a search for lower states in our DFT code, 3 runs (265 atoms): 11 to 14 s each on one H100.", "HSE06 single point with a search for lower states in our DFT code, 6 runs (265 atoms): 29 to 91 s each on one H100.", "HSE06 relaxation in our DFT code, 4 runs (530 atoms): 26 to 68 s each on one H100.", "HSE06 relaxation in our DFT code, 2 runs (530 atoms): 659 to 1,424 s each on 32 vCPUs (Intel Xeon)."]}